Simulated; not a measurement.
{"title": "A matched pair for the selective deposition of Ru: Ru(EtCp)₂, with Hacac as the inhibitor, on Ru(0001) and on hydroxylated Si₃N₄", "precursor": "Ru(EtCp)₂ [bis(ethylcyclopentadienyl)ruthenium]", "inhibitor": "Hacac [acetylacetone (enol)]", "co-reactant": "H₂ [hydrogen]", "series": ["Selective deposition: Ru(EtCp)₂ [bis(ethylcyclopentadienyl)ruthenium], after each inhibitor, on two surfaces. The first is bare Ru(0001), and the second is β-Si₃N₄(0001) with 6.0 OH and 6.0 NH per nm²", "Selective deposition: Ru(EtCp)₂ [bis(ethylcyclopentadienyl)ruthenium], after Hacac [acetylacetone (enol)], on two surfaces. The first is bare Ru(0001), and the second is each member in turn"], "method": "Plane-wave PAW DFT, on periodic slabs. Learned potentials quenched any glass and proposed the poses and paths, and r²SCAN+rVV10 refined the lowest, so it gives the structures, bond lengths and charges. The other functionals' energies are single points on those structures, with hybrids only where the slab has a gap. A lower pose or path may exist, and only a few sorts of first reaction were searched. On a layer those were up to three sorts at what is left of the surface, and one attack on the inhibitor.", "known_errors": "Such calculations failed our test of whether they predict a measured selectivity. A kinetic rule, which we fixed beforehand, turned their energies into a call of growth on one surface, on the other, or with no selectivity. It was right for 22 of 50 published cases (44%), where always saying “no selectivity” is right for 25. Of the 25 selective cases it got 6 and had 3 backwards, and it called 9 of the other 25 selective. Where all the functionals agreed it was right for 19 of 38. On 24 further cases it got 11, as does that same guess. This tests the slabs, the energies and that rule together, and says nothing of any one energy's accuracy. The simpler comparisons of rates that are given here weren't tested themselves, and neither they nor the methods' agreement should be read as a forecast of whether or where a film grows. Each surface is one small, ideal patch, which is taken to stay as it is. A rate is that of the most reactive site that was found, however scarce, so a face with few such sites can seem as reactive as one with many. Steps, grain boundaries, dirt, later reactions, the precursor's decomposition in the gas and the growth of nuclei are left out, so a ratio of first steps' rates isn't a film's selectivity. This method's transition states missed our check against measurements: r²SCAN+rVV10 put 18 of 19, mostly of small molecules on silicon and metals, lower against the gas than experiments do, and was off by 0.38 eV on average (76% of their mean size, or 3.7 decades in a rate at 250 °C), and rev-vdW-DF2 by 0.30 eV (59%). A second check judged r²SCAN+rVV10's mean errors by pass marks that we fixed beforehand. Its measurements are mostly of small molecules, and its desorptions mostly of weakly bound ones, near 200 K. The 55 free-energy barriers to desorption from metals were 22% off, mostly too high, which passes, but is no better than guessing one value for all (rev-vdW-DF2 was 30% off, mostly too low, and misses). Without Au and Ag r²SCAN+rVV10's error is 32%, which would miss. The 31 on bare oxides and graphite were 18% off, which passes (rev-vdW-DF2 was 29% off, and misses). The 20 prefactors of desorption were 1.5 decades off, mostly too high, which only just passes, but is no better than guessing one value for all. The 16 free-energy barriers to a first reaction on metals were 26% off, mostly too low, which misses (rev-vdW-DF2 was 26% off, mostly too low, and misses). The 14 free-energy barriers to a layer's decomposition on metals were 51% off, mostly too high, which misses, and is no better than guessing one value for all (rev-vdW-DF2 was 50% off, and misses). The worst was four times too high, in a perfect layer that left its fragments no free site, and 3 more layers gave no value. The 10 chances that a precursor reacts at a collision were 4.2 decades off, too high in 8, which misses, and is no better than guessing one value for all (rev-vdW-DF2 was 4.0 decades off, too high in 8, and misses). About half of those references are our estimates from the dose that saturates a face, whereas the calculation is for its best site. The 12 chances that H₂ or CH₄ reacts at a collision with a metal were 1.6 decades off, too high in 12, which passes (rev-vdW-DF2 was 1.0 decades off, too high in 10, and passes). The 43 full layers' densities were 27% off, which misses. On metals the outcome was right for 42 of 43 molecules that react on heating, and 18 of 27 that leave whole, which misses. Another 5 of its slowest cases hadn't ended. No rate was checked for a precursor of Mo, Ru or Hf, on a native oxide, or for any precursor on a layer. The hydroxylated Si₃N₄ slab isn't in its lowest form. The values here count from the slab as it was prepared, unless they say otherwise.", "definitions": "Energies are electronic ones, in eV, with no zero-point term. A binding energy, a top and a reaction energy count from the surface and the molecule apart, and are negative where they lie lower. A reaction's top is its highest saddle, or what stands in for one, and its products may lie higher still. Its barrier is that top above the whole molecule's bound state, as it's given. No barrier was searched between that state and the gas or a path's start, so the desorption barrier is taken as the binding's size. A reaction's values are those of the site where its path was followed, and its product may lie lower at another. A table of the fastest reaction's rates takes each method's own fastest at each temperature. But on a layer each reaction's way in from the gas was followed too, and gives the top where it's the harder step. A layer's loss counts from the intact layer, with any co-reactant apart. It's that of one of the better-held molecules, so a weaker one may go sooner, and the last ones later. A method that has no value for it is given r²SCAN+rVV10's in the fates. Those and the uptakes are a freshly dosed layer's, before any co-reactant. A star marks what is bound to the surface, and ·H a molecule or ligand that has taken up a hydrogen.", "rates": {"about": "Rates are by transition-state theory, from each named method's energies on r²SCAN+rVV10's structures, with a value for each temperature. The spread is the range of the methods' logarithms. rev-vdW-DF2 and optB88-vdW are close kin, so their agreement shows little. Gases are ideal, with their translation, rigid rotation, symmetry number and spin. Calculated vibrations are r²SCAN+rVV10's harmonic ones, of the whole molecule and of the surface's light atoms that it engages. A small imaginary one counts as real, and any under 50 cm⁻¹ is raised to that. Estimated vibrations come from a rule of ours, which turns a gas's rigid motions into soft vibrations and is fitted to calculated ones, so their prefactors are only typical ones. On 919 calculated states, most of them outside that fit, it misses the free energy's thermal part by 12% on average (about 13-fold in a rate at 280 °C), and by far more with bulky ligands, so it's shifted to match a like calculated state where there is one. For a bulky precursor that is bonded or reacting on an insulator's layer, that shift instead comes from fits of ours to how tightly its structure is held, made on about 4,000 calculated states. With each face left out in turn, they miss those states' thermal part by 5% on average (about threefold in a rate at 250 °C). They're less sure in the most crowded states, and at a top that is no saddle. On a conductor's layer the same fits are used, and are less sure, since they were made on insulators. They're corrected there by half of their mean miss on the clean face, for that precursor or else for others. Every site is taken to cover 0.2 nm², to match the calculated one, to ignore its neighbours and to trap each molecule that strikes it while it's empty. Desorption follows from that by detailed balance. “At once” marks a constant over kT/h, about 10¹³ s⁻¹, where this theory fails and no spread is given. A reaction's rate is how fast an unreacted site is converted for good, if that were its only reaction. A product can fall back until its by-product leaves, or until a further step uses it up, which is assumed to take a second. Only the time that a site spends unreacted is counted, so a rate can exceed that step's. A layer's group that leaves as a molecule counts as lost only once it's in the gas. An H atom that splits off an arriving molecule on a metal is assumed not to return. The rate includes the wait for a molecule, so it can't exceed the collisions, and methods that all reach that limit may still differ on the barrier. Tunnelling, other conformers and a weakly bound molecule's free gliding are left out, so the spread isn't the whole error. These are single steps on an ideal face, and not rates of growth.", "celsius": [150, 250, 350], "pressures_Pa": {"precursor": 10, "inhibitor": 100, "co-reactant": 100}}, "surfaces": {"Ru(0001)": {"is": "bare Ru(0001)", "work_function_eV": {"r²SCAN+rVV10": 5.15}}, "hydroxylated Si₃N₄": {"is": "β-Si₃N₄(0001) with 6.0 OH and 6.0 NH per nm²", "note": "The crystal's own narrow channels run straight through the slab, to its held back. Its lowest empty level lies at its back.", "slab's_band_edges_from_the_vacuum_eV": {"r²SCAN+rVV10": {"highest_filled": -6.61, "lowest_empty": -1.92}, "HSE06-D3(BJ)": {"highest_filled": -7.25, "lowest_empty": -2.17}}}}, "precursor_on_the_clean_surfaces": {"Ru(0001)": {"cell": "1.01 nm², 64 atoms before the gas, 3×3 k-points and 510 eV", "doubts": ["Some of these results are doubtful; see the notes after them."], "whole_molecule": {"shortest_distances_Å": {"its Ru to the face's Ru": 2.56, "its C to the face's Ru": 2.14}, "its_most_stretched_bond": "Ru–C, by 114%", "bader_charge_of_the_bound_molecule_e": -0.38, "binding_energy_eV": {"r²SCAN+rVV10": -3.15, "rev-vdW-DF2": -2.7, "optB88-vdW": -2.62, "spread": "0.53 eV (17%)"}, "vibrations": "calculated", "desorption": {"log10_prefactor_per_second_at_250_C": 18.1, "log10_rate_constant_per_second": {"r²SCAN+rVV10": [-20.3, -13.0, -8.0], "rev-vdW-DF2": [-15.0, -8.6, -4.3], "optB88-vdW": [-14.0, -7.9, -3.7], "spread": [6.3, 5.1, 4.3]}}}, "fastest_reaction_by_r²SCAN+rVV10_at_250_C": {"equation": "Ru(EtCp)₂ → C₁₄H₁₇Ru* + H*, by C–H scission", "doubts": ["Its top is the highest structure on the lowest way through all that DFT's search calculated, and may be no true saddle.", "Some of these results are doubtful; see the notes after them."], "sort": "scission of one of its C–H bonds", "lengths_at_its_top_Å": {"C–H, parting": 1.44}, "bader_charge_of_the_gas's_atoms_at_its_end_e": -0.59, "reaction_energy_eV": {"r²SCAN+rVV10": -3.94, "rev-vdW-DF2": -3.44, "optB88-vdW": -3.31, "spread": "0.63 eV (16%)"}, "vibrations": "calculated", "log10_prefactor_per_second_at_250_C": 13.0, "notes_on_the_results": {"doubts": ["An approximate top stands in for its transition state, so its rate is rough.", "On its path the molecule comes near its periodic image, so the values include that contact."]}}, "other_reactions": [{"equation": "Ru(EtCp)₂ → Ru(EtCp)* + EtCp*", "no_result": "DFT followed it, but its top, its product or its rate was unsound, so its values are left out. As calculated it wasn't clearly faster than those that are given, though it might be."}], "notes_on_the_results": {"doubts": ["The bound molecule comes within 2.3 Å of its periodic image, so its energy includes that contact.", "The bound molecule has a bond far longer than in the gas (Ru–C, by 114%), so it's only loosely called whole. Its binding, and the barriers that count from it, are those of a molecule that has already opened or partly come apart."]}}}, "inhibitor_on_the_clean_surfaces": {"Ru(0001)": {"cell": "1.01 nm², 64 atoms before the gas, 3×3 k-points and 540 eV", "whole_molecule": {"shortest_distances_Å": {"its C to the face's Ru": 2.18, "its O to the face's Ru": 2.11, "its H to the face's Ru": 1.83}, "its_most_stretched_bond": "C–H, by 9%", "bader_charge_of_the_bound_molecule_e": -0.6, "binding_energy_eV": {"r²SCAN+rVV10": -2.17, "rev-vdW-DF2": -1.67, "optB88-vdW": -1.52, "spread": "0.65 eV (30%)"}, "vibrations": "calculated", "desorption": {"log10_prefactor_per_second_at_250_C": 20.0, "log10_rate_constant_per_second": {"r²SCAN+rVV10": [-6.1, -1.1, 2.3], "rev-vdW-DF2": [-0.2, 3.7, 6.3], "optB88-vdW": [1.5, 5.1, 7.5], "spread": [7.6, 6.2, 5.2]}}}, "fastest_reaction_by_r²SCAN+rVV10_at_250_C": {"equation": "Hacac → C₅H₇O₂* + H*, by C–H scission", "doubts": ["Some of these results are doubtful; see the notes after them."], "sort": "scission of one of its C–H bonds", "lengths_at_its_top_Å": {"C–H, parting": 1.39}, "bader_charge_of_the_gas's_atoms_at_its_end_e": -1.01, "reaction_energy_eV": {"r²SCAN+rVV10": -3.0, "rev-vdW-DF2": -2.44, "optB88-vdW": -2.28, "spread": "0.72 eV (24%)"}, "vibrations": "calculated", "notes_on_the_results": {"doubts": ["Its reaction energy is that of a lower form of the product, to which no way was calculated."]}}, "other_reactions": [{"equation": "Hacac → acac* + H*, by O–H scission", "doubts": ["Some of these results are doubtful; see the notes after them."], "r²SCAN+rVV10": {"reaction_energy_eV": -2.68}, "notes_on_the_results": {"doubts": ["Its reaction energy is that of a lower form of the product, to which no way was calculated."]}}]}, "hydroxylated Si₃N₄": {"cell": "1.50 nm², 150 atoms before the gas, 1×1 k-points and 540 eV", "whole_molecule": {"shortest_distances_Å": {"its O to the face's H": 1.84}, "bader_charge_of_the_bound_molecule_e": 0.03, "binding_energy_eV": {"r²SCAN+rVV10": -0.8, "rev-vdW-DF2": -0.7, "optB88-vdW": -0.9, "HSE06-D3(BJ)": -0.78, "ωB97M-V": -0.85, "spread": "0.20 eV (25%)"}, "vibrations": "calculated", "desorption": {"log10_prefactor_per_second_at_250_C": 17.1, "log10_rate_constant_per_second": {"r²SCAN+rVV10": [9.0, 10.6, 11.6], "rev-vdW-DF2": [10.2, 11.6, 12.4], "optB88-vdW": [7.9, 9.7, 10.9], "HSE06-D3(BJ)": [9.3, 10.8, 11.8], "ωB97M-V": [8.4, 10.1, 11.2], "spread": [2.3, 1.9, 1.5]}}}, "fastest_reaction_by_r²SCAN+rVV10_at_250_C": {"equation": "OH* + Hacac → acac* + H₂O", "sort": "condensation of its O–H with the face's O–H group", "lengths_at_its_top_Å": {"O–H, parting": 1.79, "Si–O, parting": 1.81, "H–O, forming": 0.98, "Si–O, forming": 1.87}, "reaction_energy_with_the_by_product_in_the_gas_eV": {"r²SCAN+rVV10": 0.16, "rev-vdW-DF2": 0.22, "optB88-vdW": 0.03, "HSE06-D3(BJ)": 0.11, "ωB97M-V": -0.01, "spread": "0.23 eV (144%)"}, "desorption_barrier_of_the_by_product_eV": {"r²SCAN+rVV10": 0.48, "rev-vdW-DF2": 0.37, "optB88-vdW": 0.43, "HSE06-D3(BJ)": 0.38, "ωB97M-V": 0.45, "spread": "0.11 eV (23%)"}, "vibrations": "calculated", "log10_prefactor_per_second_at_250_C": 11.5}, "other_reactions": [{"equation": "Hacac → acac* + H*, by O–H scission, opening one of the face's Si–N bonds", "r²SCAN+rVV10": {"reaction_energy_eV": 0.74}, "notes_on_the_results": {"doubts": ["At 250 °C its product mostly falls back."]}}]}}, "inhibitor_layers": {"Ru(0001)": {"form": "a layer of C₅H₇O₂ from Hacac, held by C–Ru and O–Ru bonds (Hacac → C₅H₇O₂* + ½ H₂)", "molecules_in_the_cell": 4, "molecules_per_nm2": 2.5, "height_Å": 4.5, "bonds_to_the_face": {"C–Ru": {"for_each_molecule": 3.0, "mean_Å": 2.25}, "O–Ru": {"for_each_molecule": 1.8, "mean_Å": 2.17}}, "share_of_the_face_hidden_from_above": 0.89, "widest_opening_from_above_Å": 1.5, "widest_opening_with_one_missing_Å": 3.9, "energy_of_adding_the_first_eV": {"r²SCAN+rVV10": -2.35, "rev-vdW-DF2": -1.91, "optB88-vdW": -1.8, "spread": "0.55 eV (23%)"}}, "hydroxylated Si₃N₄": {"no_layer": "No layer was built, since by r²SCAN+rVV10 the whole molecule leaves within a second even at 100 °C, and no reaction that was found would leave a lasting product within an hour at 1 kPa and up to 400 °C."}}, "precursor_on_a_full_layer": {"Ru(0001)": {"not_searched": ["The clean face's reaction Ru(EtCp)₂ → Ru(EtCp)* + EtCp* wasn't searched here."], "whole_molecule": {"shortest_distances_Å": {"its H to an inhibitor's O": 2.42}, "height_of_its_Ru_above_the_undisturbed_layer's_highest_heavy_atom_Å": 0.5, "bader_charge_of_the_bound_molecule_e": -0.01, "binding_energy_eV": {"r²SCAN+rVV10": -0.95, "rev-vdW-DF2": -0.85, "optB88-vdW": -1.17, "spread": "0.32 eV (34%)"}, "vibrations": "estimated", "desorption": {"log10_prefactor_per_second_at_250_C": 18.2, "log10_rate_constant_per_second": {"r²SCAN+rVV10": [8.3, 10.2, 11.5], "rev-vdW-DF2": [9.5, 11.2, 12.3], "optB88-vdW": [5.7, 8.1, 9.7], "spread": [3.8, 3.1, 2.6]}}}, "other_reactions": [{"equation": "[C₅H₆O₂]H* + Ru(EtCp)₂ → [C₅H₆O₂]Ru(EtCp)* + EtCpH, where the inhibitor's group is in square brackets", "r²SCAN+rVV10": {"reaction_energy_with_the_by_product_in_the_gas_eV": 2.41}}]}}, "comparison": {"about": "These are calculated steps on ideal slabs, and no forecast of whether or where a film grows, even where the methods agree. A rule that we built on such steps called 22 of 50 published cases of selective deposition rightly (44%), where always saying “no selectivity” gets 25. What follows comes from the same states as the rates above. The precursor's uptake is how often an empty site gains it for at least a second. Where the bound molecule stays that long, every collision is assumed to count, less any that a calculated saddle before that state turns back. Otherwise it's the collisions times the chance of its likeliest reaction that leaves its central atom there. It has a range where a product can fall back or carry that atom off, or where the whole molecule, if it ignored its neighbours, would fill most sites but leaves within a second, as the further step that uses that state up takes a second or no time. Where r²SCAN+rVV10 has a by-product leave within that second, its calculated exit is the further step, and gives no range. By our own criterion the inhibitor stays where a lone molecule takes the layer's form within 100 s at 100 Pa, and then can't return to the gas within a second. A form that loses an H to a metal, or an acidic one to a bare metallic nitride's N or a metal's adsorbed O (whose hop to the metal is assumed), stays instead unless it's over 0.2 eV uphill in free energy, with that H adsorbed or gone as H₂ at 0.1 Pa, and always where we lack the H's energy. The layer is then taken to be complete, unless heat removes one of its molecules, or takes one over the top of a scission on a metal (other than a β hydrogen's), within a second, which may only thin it, and the precursor then has no rate. Nor has it where a form that wouldn't last crosses such a top, or loses one of two fragments other than H, sooner than it returns to the gas. Otherwise, where no form stays the surface is taken to be clean, though a few molecules may still break there, and where only another form does, whose layer wasn't calculated, the precursor has no rate. A layer is full by our own cut-off on what a further molecule gains, and a missing molecule's site is as it was before the inhibitor came. Further bonds, cross-links and reactions of a molecule's leftover ligands are left out, and only a few sorts of loss were searched. A form that has given off a by-product is assumed not to return, though on a hydroxylated oxide it might, by taking a neighbouring OH's proton.", "the_inhibitor's_fate": {"Ru(0001)": {"note": "These leave out its decomposition, which has no calculated rate.", "r²SCAN+rVV10": ["stays unless it decomposes", "stays unless it decomposes", "stays unless it decomposes"], "rev-vdW-DF2": ["stays unless it decomposes", "stays unless it decomposes", "stays but may not fill its layer"], "optB88-vdW": ["stays unless it decomposes", "stays unless it decomposes", "stays but may not fill its layer"]}, "hydroxylated Si₃N₄": {"r²SCAN+rVV10": ["reacts too slowly to stay", "reacts too slowly to stay", "reacts too slowly to stay"], "rev-vdW-DF2": ["reacts too slowly to stay", "reacts too slowly to stay", "reacts too slowly to stay"], "optB88-vdW": ["reacts too slowly to stay", "reacts too slowly to stay", "reacts too slowly to stay"], "HSE06-D3(BJ)": ["reacts too slowly to stay", "reacts too slowly to stay", "reacts too slowly to stay"], "ωB97M-V": ["reacts too slowly to stay", "reacts too slowly to stay", "reacts too slowly to stay"]}}, "log10_of_the_precursor's_uptake_on_Ru(0001)_over_that_on_hydroxylated Si₃N₄": {"without the inhibitor": {"r²SCAN+rVV10": [23.1, 18.5, 15.3], "rev-vdW-DF2": [22.0, 17.6, 14.6], "optB88-vdW": [19.1, 15.2, 12.5], "spread": [4.0, 3.3, 2.8]}}, "at_250_C": {"the inhibitor": "By r²SCAN+rVV10, on Ru(0001) the inhibitor stays unless it decomposes, and on hydroxylated Si₃N₄ it reacts too slowly to stay. On Ru(0001) no rate is given for the layer's loss by heat or H₂. The film's own surface is like Ru(0001), so in this model further doses of the inhibitor would fare on the film as they do there.", "without the inhibitor": "By r²SCAN+rVV10, on Ru(0001) the precursor binds by 3.2 eV and stays, and is assumed to be taken up at every collision, which is an upper limit, as any barrier on its way in is left out. On Ru(0001) its bound state already has a bond far longer than in the gas, and so is partly reacted. On hydroxylated Si₃N₄ the precursor is taken up by reacting (O–H* + Ru(EtCp)₂ → O–Ru(EtCp)* + EtCpH), at under 10^-10 s⁻¹. On hydroxylated Si₃N₄ that reaction may have an easier way than the one that is given, so the rate may be too low. Its calculated uptake is at least tenfold faster on Ru(0001) by all 3 methods."}}}